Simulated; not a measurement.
{"formula": "Cs2Ce2TeS3", "space_group": "P3m1", "property": "electric field gradients and quadrupole couplings", "method": {"name": "r²SCAN+rVV10", "program": "dft", "known_error": "In our tests on 74 crystals, none a known magnet or with a U, 83 quadrupole couplings lay typically 10% from the measured ones, but small ones can be far off, and in four salts with nearly degenerate d orbitals Fe's Mössbauer splittings were mostly 1.6 to 3 times too large."}, "notes": ["The gradients are for atoms at rest. Vzz is the tensor's principal value of largest size. A coupling is the size of eQVzz/h, for the isotope's tabulated quadrupole moment Q (Stone, IAEA, INDC(NDS)-0833, 2021). A site's number counts its element's sites in the structure's order.", "Spin–orbit coupling is left out, which can move the gradients at and beside Ce and Te. In our tests it moved some heavy elements' by next to nothing, and Bi's in Bi₂Se₃ by over half.", "The gradients are those of the magnetic state, whose order, uneven filling of the orbitals or slight distortion can give a site a gradient or an asymmetry that the structure's symmetry forbids. Where it makes a site's atoms differ, the largest is given. An NQR line leaves out the hyperfine field of that order, which would split it.", "The remaining notes are on the crystal's structure and ground state.", "r²SCAN leaves the 4f electron of trivalent Ce at the Fermi level, which can make an insulator a metal. A partly filled 4f shell has several states in r²SCAN, and a calculation can end in one that is up to 0.1 eV per atom above the lowest.", "Beside the open 4f shell of trivalent Ce, Eu or Yb, the gap in r²SCAN+rVV10 usually opens at the 4f levels, and was 4 to 8 times too narrow in our tests on five oxides.", "With spin–orbit coupling a gap in r²SCAN+rVV10 is usually too narrow, so it needn't be nearer the real one than the gap without.", "r²SCAN+rVV10 can choose the wrong magnetic order, or give one to a crystal that really has none."], "caution": "The crystal's structure or ground state is in some doubt; see the notes after the results.", "values": {"sites": {"Cs1": {"Vzz_1e21_V_per_m2": -13.3, "asymmetry": 0.0, "isotope": "133Cs", "quadrupole_coupling_size_MHz": 1.1, "highest_NQR_line_MHz": 0.236}, "Cs2": {"Vzz_1e21_V_per_m2": -13.4, "asymmetry": 0.0, "isotope": "133Cs", "quadrupole_coupling_size_MHz": 1.11, "highest_NQR_line_MHz": 0.239}, "Ce1": {"Vzz_1e21_V_per_m2": null}, "Ce2": {"Vzz_1e21_V_per_m2": null}, "Te": {"Vzz_1e21_V_per_m2": 3.46, "asymmetry": 0.0}, "S1": {"Vzz_1e21_V_per_m2": -0.05, "asymmetry": 0.0, "Vzz_axis": "along c", "isotope": "33S", "quadrupole_coupling_size_MHz": 0.084, "highest_NQR_line_MHz": 0.042}, "S2": {"Vzz_1e21_V_per_m2": -0.099, "asymmetry": 0.0, "Vzz_axis": "along c", "isotope": "33S", "quadrupole_coupling_size_MHz": 0.166, "highest_NQR_line_MHz": 0.083}, "S3": {"Vzz_1e21_V_per_m2": 0.197, "asymmetry": 0.0, "Vzz_axis": "along c", "isotope": "33S", "quadrupole_coupling_size_MHz": 0.33, "highest_NQR_line_MHz": 0.165}}}, "structure": {"cell": {"a": 4.345, "c": 16.504}, "sites": [["Cs", "1a", 0, 0, 0], ["Cs", "1b", "1/3", "2/3", 0.4781], ["Ce", "1c", "2/3", "1/3", 0.2387], ["Ce", "1c", "2/3", "1/3", 0.7617], ["Te", "1a", 0, 0, 0.6447], ["S", "1a", 0, 0, 0.327], ["S", "1b", "1/3", "2/3", 0.1494], ["S", "1b", "1/3", "2/3", 0.8484]], "relaxed_in": "r²SCAN+rVV10", "starting_structure": "a calculated one from the Open Quantum Materials Database"}, "ground_state": {"method": "r²SCAN+rVV10", "program": "dft", "energy_above_hull_meV_per_atom": 20, "magnetic_order": "ferromagnetic", "kind_of_order_is_decided_in_this_method": false}, "notes_on_the_results": {"notes": ["In 10²¹ V/m², Vzz comes out as +6.92 (asymmetry 0.00) at Ce1 and +3.14 (asymmetry 0.00) at Ce2. That isn't given as a value, since the f shell may be partly filled, and this calculation can't be relied on for which of its orbitals are filled.", "By Löwdin's projections, S1's p orbital along the axis of Vzz holds 1.58 electrons, and the two across it 1.59 each on average; S2's p orbital along the axis of Vzz holds 1.59 electrons, and the two across it 1.59 each on average; S3's p orbital along the axis of Vzz holds 1.58 electrons, and the two across it 1.59 each on average. These counts move charge from anions to cations, so they compare only between sites with like neighbours, and to about 0.03 electron. In our tests an imbalance of under 0.2 electron followed the gradient poorly.", "The remaining notes are on the crystal's structure and ground state.", "The magnetic order is undecided, since the lowest states are too close to rank with confidence.", "The gap depends on the order: in r²SCAN+rVV10 and on the same k-points, another state, with opposed spins and no net moment, has a gap that is 0.08 eV wider."]}, "run_times": {"this_property": ["r²SCAN+rVV10 single point with electric field gradients (8 atoms, 288 k-points, spin-polarised): 31 s on 16 vCPUs (AMD EPYC).", "r²SCAN+rVV10 single point (8 atoms, 288 k-points, spin-polarised): 2.0 min on 16 vCPUs (Intel Xeon).", "Together these used 41 vCPU-minutes."]}}